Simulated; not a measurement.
{"material": "amorphous Si₀.₈Hf₀.₂O₁.₇₁N₀.₁₉ on GaN", "family": "amorphous insulators on GaN and silicon carbide", "design": {"channel": "GaN", "host": "Si", "guest": "Hf", "share": 0.2, "nitrogen": 0.1}, "what": "one periodic stack of amorphous Si₀.₈Hf₀.₂O₁.₇₁N₀.₁₉ and GaN(0001), with two interfaces", "formula": "Ga120Hf8H18N128O77Si32", "method": "Quenched from the melt with the learned potential PET-MAD, and partly relaxed in r²SCAN with the channel's inner planes held. The barriers use this stack's line-up, HSE06 edges for the channel, and dielectric-dependent PBE0 edges for the vibrating glass. The channel is two mirrored halves, whose backs are capped with hydrogen and face each other across a gap.", "check_against_measurements": {"summary": "Barriers for holes were compared with 18 photoemission values from three groups, mostly of simple oxides on GaN. A change of insulator within one group's values was 0.63 eV off, against 1.03 eV for predicting no change, but among the metal oxides alone it was hardly better than predicting no change. Barriers for electrons failed the same check (1.6 eV off, no better than no change), and oxynitrides, the interface's own dipole and the other properties are unchecked.", "properties": {"barrier for holes": {"bar": "missed, with an error in a change of 0.63 eV, where 0.5 was allowed and predicting no change gives 1.03", "least_change_taken_as_resolved": "0.65 eV"}}, "failed": {"barrier for electrons": "an error in a change of 1.63 eV, against a bar of 0.50 and 1.60 for predicting no change"}}, "known_limit": "Against 12 measured cases on GaN and SiC, ten of this method's conduction edges were within about 0.8 eV, as often high as low. MgO's was about 3 eV too low, and that of an oxide of Al and Ti 1.5 eV too high. So a change in the barrier for electrons between insulators was no better than predicting none.", "caveats": ["By our own rule, a cell is partly crystallised if its cations' strongest Bragg peak is over half a perfect crystal's. Glassy ones have 0.15 to 0.4 of it, and some lie between.", "The hybrid's gaps of these glasses can miss those of real films by about 2 eV either way. Silica's is 9.9 eV against a measured 8.9 (Afanas'ev and Stesmans, 2000), and MgO's barriers on GaN are 2.3 eV for holes and 0.1 for electrons, against a measured 1.2 and 2.8 (Supardan and colleagues, 2019)."], "against_photoemission": "This very pair wasn't compared. In the check's SiO₂ on GaN, the barrier for holes is within 0.1 eV of the median of 2 series of measurements (whose values span 1.2 eV). Nitrogen moves the valence edge, and this design may miss by another amount.", "quench_ps": 13.8, "partly_crystallised": false, "strongest_bragg_peak_of_the_cations": 0.278, "barriers_ev": {"electrons": 2.983, "holes": 1.42}, "r2scan_gap_at_one_k_point_ev": 2.277, "largest_force_left_ev_angstrom": 0.072, "structure_from_learned_potential": {"lattice_angstrom": [[9.567, 5.524, 0.0], [-9.567, 5.524, 0.0], [0.0, 0.0, 47.732]], "sites_fractional": [["Ga", 0.0006, 0.499, 0.5822], ["Ga", 0.1653, 0.8519, 0.5884], ["Ga", 0.0024, 0.0091, 0.5908], ["Ga", 0.145, 0.3067, 0.5941], ["Ga", 0.3319, 0.6658, 0.588], ["Ga", 0.3384, 0.1688, 0.5874], ["Ga", 0.4912, 0.4939, 0.5868], ["Ga", 0.6609, 0.8271, 0.5894], ["Ga", 0.496, 0.9993, 0.5849], ["Ga", 0.6662, 0.3295, 0.5865], ["Ga", 0.8275, 0.6667, 0.5806], ["Ga", 0.8278, 0.144, 0.5971], ["N", 0.1657, 0.6752, 0.578], ["N", 0.3321, 0.0027, 0.5722], ["N", 0.1727, 0.1673, 0.5743], ["N", 0.3286, 0.5015, 0.5746], ["N", 0.4961, 0.8293, 0.5749], ["N", 0.5019, 0.333, 0.5731], ["N", 0.6604, 0.663, 0.5736], ["N", 0.8248, 0.9898, 0.5753], ["N", 0.6701, 0.1638, 0.5751], ["N", 0.834, 0.5012, 0.5743], ["N", 0.9925, 0.8349, 0.5743], ["N", 0.9924, 0.3279, 0.5775], ["Ga", 0.1687, 0.6697, 0.5334], ["Ga", 0.3338, 0.0017, 0.5324], ["Ga", 0.168, 0.1676, 0.5341], ["Ga", 0.3319, 0.4993, 0.5343], ["Ga", 0.5003, 0.8325, 0.5336], ["Ga", 0.4994, 0.3327, 0.533], ["Ga", 0.6638, 0.6668, 0.5326], ["Ga", 0.832, 0.9993, 0.5349], ["Ga", 0.6689, 0.1659, 0.5344], ["Ga", 0.8319, 0.4986, 0.5319], ["Ga", 0.0006, 0.8364, 0.533], ["Ga", 0.9991, 0.3286, 0.5347], ["N", 0.0, 0.5, 0.52], ["N", 0.1667, 0.8333, 0.52], ["N", 0.0, 0.0, 0.52], ["N", 0.1667, 0.3333, 0.52], ["N", 0.3333, 0.6667, 0.52], ["N", 0.3333, 0.1667, 0.52], ["N", 0.5, 0.5, 0.52], ["N", 0.6667, 0.8333, 0.52], ["N", 0.5, 0.0, 0.52], ["N", 0.6667, 0.3333, 0.52], ["N", 0.8333, 0.6667, 0.52], ["N", 0.8333, 0.1667, 0.52], ["Ga", 0.0, 0.5, 0.479], ["Ga", 0.1667, 0.8333, 0.479], ["Ga", 0.0, 0.0, 0.479], ["Ga", 0.1667, 0.3333, 0.479], ["Ga", 0.3333, 0.6667, 0.479], ["Ga", 0.3333, 0.1667, 0.479], ["Ga", 0.5, 0.5, 0.479], ["Ga", 0.6667, 0.8333, 0.479], ["Ga", 0.5, 0.0, 0.479], ["Ga", 0.6667, 0.3333, 0.479], ["Ga", 0.8333, 0.6667, 0.479], ["Ga", 0.8333, 0.1667, 0.479], ["N", 0.1667, 0.6667, 0.4656], ["N", 0.3333, 1.0, 0.4656], ["N", 0.1667, 0.1667, 0.4656], ["N", 0.3333, 0.5, 0.4656], ["N", 0.5, 0.8333, 0.4656], ["N", 0.5, 0.3333, 0.4656], ["N", 0.6667, 0.6667, 0.4656], ["N", 0.8333, 1.0, 0.4656], ["N", 0.6667, 0.1667, 0.4656], ["N", 0.8333, 0.5, 0.4656], ["N", 0.0, 0.8333, 0.4656], ["N", 1.0, 0.3333, 0.4656], ["Ga", 0.1667, 0.6667, 0.4246], ["Ga", 0.3333, 1.0, 0.4246], ["Ga", 0.1667, 0.1667, 0.4246], ["Ga", 0.3333, 0.5, 0.4246], ["Ga", 0.5, 0.8333, 0.4246], ["Ga", 0.5, 0.3333, 0.4246], ["Ga", 0.6667, 0.6667, 0.4246], ["Ga", 0.8333, 1.0, 0.4246], ["Ga", 0.6667, 0.1667, 0.4246], ["Ga", 0.8333, 0.5, 0.4246], ["Ga", 0.0, 0.8333, 0.4246], ["Ga", 1.0, 0.3333, 0.4246], ["N", 0.0, 0.5, 0.4112], ["N", 0.1667, 0.8333, 0.4112], ["N", 0.0, 0.0, 0.4112], ["N", 0.1667, 0.3333, 0.4112], ["N", 0.3333, 0.6667, 0.4112], ["N", 0.3333, 0.1667, 0.4112], ["N", 0.5, 0.5, 0.4112], ["N", 0.6667, 0.8333, 0.4112], ["N", 0.5, 0.0, 0.4112], ["N", 0.6667, 0.3333, 0.4112], ["N", 0.8333, 0.6667, 0.4112], ["N", 0.8333, 0.1667, 0.4112], ["Ga", 0.0, 0.5, 0.3702], ["Ga", 0.1667, 0.8333, 0.3702], ["Ga", 0.0, 0.0, 0.3702], ["Ga", 0.1667, 0.3333, 0.3702], ["Ga", 0.3333, 0.6667, 0.3702], ["Ga", 0.3333, 0.1667, 0.3702], ["Ga", 0.5, 0.5, 0.3702], ["Ga", 0.6667, 0.8333, 0.3702], ["Ga", 0.5, 0.0, 0.3702], ["Ga", 0.6667, 0.3333, 0.3702], ["Ga", 0.8333, 0.6667, 0.3702], ["Ga", 0.8333, 0.1667, 0.3702], ["N", 0.1667, 0.6667, 0.3568], ["N", 0.3333, 1.0, 0.3568], ["N", 0.1667, 0.1667, 0.3568], ["N", 0.3333, 0.5, 0.3568], ["N", 0.5, 0.8333, 0.3568], ["N", 0.5, 0.3333, 0.3568], ["N", 0.6667, 0.6667, 0.3568], ["N", 0.8333, 1.0, 0.3568], ["N", 0.6667, 0.1667, 0.3568], ["N", 0.8333, 0.5, 0.3568], ["N", 0.0, 0.8333, 0.3568], ["N", 1.0, 0.3333, 0.3568], ["H", 0.3333, 1.0, 0.3354], ["H", 0.1667, 0.1667, 0.3354], ["H", 0.3333, 0.5, 0.3354], ["H", 0.5, 0.8333, 0.3354], ["H", 0.6667, 0.6667, 0.3354], ["H", 0.6667, 0.1667, 0.3354], ["H", 0.8333, 0.5, 0.3354], ["H", 0.0, 0.8333, 0.3354], ["H", 1.0, 0.3333, 0.3354], ["Ga", 0.9948, 0.4999, 0.9982], ["Ga", 0.1713, 0.8351, 0.0026], ["Ga", 0.0065, 0.0004, 0.0028], ["Ga", 0.1652, 0.3408, 0.0001], ["Ga", 0.3316, 0.6661, 0.9993], ["Ga", 0.3358, 0.1803, 0.9965], ["Ga", 0.5002, 0.5042, 0.0008], ["Ga", 0.6674, 0.8331, 0.0038], ["Ga", 0.5072, 0.0073, 1.0], ["Ga", 0.6727, 0.3453, 0.9999], ["Ga", 0.8406, 0.6748, 0.9998], ["Ga", 0.8374, 0.1672, 0.0009], ["N", 0.1646, 0.665, 0.0132], ["N", 0.3378, 0.0101, 0.011], ["N", 0.1696, 0.174, 0.0129], ["N", 0.3313, 0.5036, 0.0142], ["N", 0.4968, 0.8348, 0.0134], ["N", 0.5008, 0.3359, 0.013], ["N", 0.6701, 0.6665, 0.014], ["N", 0.8388, 0.0012, 0.0151], ["N", 0.6725, 0.1746, 0.0129], ["N", 0.8381, 0.5078, 0.0145], ["N", 0.0064, 0.8368, 0.0153], ["N", 0.9977, 0.3374, 0.0135], ["Ga", 0.1657, 0.665, 0.0542], ["Ga", 0.3345, 0.0028, 0.0536], ["Ga", 0.1682, 0.1685, 0.0541], ["Ga", 0.3329, 0.5006, 0.0546], ["Ga", 0.4983, 0.833, 0.0545], ["Ga", 0.5, 0.3332, 0.0539], ["Ga", 0.6674, 0.6655, 0.0547], ["Ga", 0.8346, 0.0007, 0.0554], ["Ga", 0.668, 0.1686, 0.0541], ["Ga", 0.8346, 0.5011, 0.0545], ["Ga", 0.9999, 0.8328, 0.0555], ["Ga", 0.9998, 0.3345, 0.0543], ["N", 0.0, 0.5, 0.0678], ["N", 0.1667, 0.8333, 0.0678], ["N", 0.0, 0.0, 0.0678], ["N", 0.1667, 0.3333, 0.0678], ["N", 0.3333, 0.6667, 0.0678], ["N", 0.3333, 0.1667, 0.0678], ["N", 0.5, 0.5, 0.0678], ["N", 0.6667, 0.8333, 0.0678], ["N", 0.5, 0.0, 0.0678], ["N", 0.6667, 0.3333, 0.0678], ["N", 0.8333, 0.6667, 0.0678], ["N", 0.8333, 0.1667, 0.0678], ["Ga", 0.0, 0.5, 0.1088], ["Ga", 0.1667, 0.8333, 0.1088], ["Ga", 0.0, 0.0, 0.1088], ["Ga", 0.1667, 0.3333, 0.1088], ["Ga", 0.3333, 0.6667, 0.1088], ["Ga", 0.3333, 0.1667, 0.1088], ["Ga", 0.5, 0.5, 0.1088], ["Ga", 0.6667, 0.8333, 0.1088], ["Ga", 0.5, 0.0, 0.1088], ["Ga", 0.6667, 0.3333, 0.1088], ["Ga", 0.8333, 0.6667, 0.1088], ["Ga", 0.8333, 0.1667, 0.1088], ["N", 0.1667, 0.6667, 0.1222], ["N", 0.3333, 1.0, 0.1222], ["N", 0.1667, 0.1667, 0.1222], ["N", 0.3333, 0.5, 0.1222], ["N", 0.5, 0.8333, 0.1222], ["N", 0.5, 0.3333, 0.1222], ["N", 0.6667, 0.6667, 0.1222], ["N", 0.8333, 1.0, 0.1222], ["N", 0.6667, 0.1667, 0.1222], ["N", 0.8333, 0.5, 0.1222], ["N", 0.0, 0.8333, 0.1222], ["N", 1.0, 0.3333, 0.1222], ["Ga", 0.1667, 0.6667, 0.1632], ["Ga", 0.3333, 1.0, 0.1632], ["Ga", 0.1667, 0.1667, 0.1632], ["Ga", 0.3333, 0.5, 0.1632], ["Ga", 0.5, 0.8333, 0.1632], ["Ga", 0.5, 0.3333, 0.1632], ["Ga", 0.6667, 0.6667, 0.1632], ["Ga", 0.8333, 1.0, 0.1632], ["Ga", 0.6667, 0.1667, 0.1632], ["Ga", 0.8333, 0.5, 0.1632], ["Ga", 0.0, 0.8333, 0.1632], ["Ga", 1.0, 0.3333, 0.1632], ["N", 0.0, 0.5, 0.1766], ["N", 0.1667, 0.8333, 0.1766], ["N", 0.0, 0.0, 0.1766], ["N", 0.1667, 0.3333, 0.1766], ["N", 0.3333, 0.6667, 0.1766], ["N", 0.3333, 0.1667, 0.1766], ["N", 0.5, 0.5, 0.1766], ["N", 0.6667, 0.8333, 0.1766], ["N", 0.5, 0.0, 0.1766], ["N", 0.6667, 0.3333, 0.1766], ["N", 0.8333, 0.6667, 0.1766], ["N", 0.8333, 0.1667, 0.1766], ["Ga", 0.0, 0.5, 0.2176], ["Ga", 0.1667, 0.8333, 0.2176], ["Ga", 0.0, 0.0, 0.2176], ["Ga", 0.1667, 0.3333, 0.2176], ["Ga", 0.3333, 0.6667, 0.2176], ["Ga", 0.3333, 0.1667, 0.2176], ["Ga", 0.5, 0.5, 0.2176], ["Ga", 0.6667, 0.8333, 0.2176], ["Ga", 0.5, 0.0, 0.2176], ["Ga", 0.6667, 0.3333, 0.2176], ["Ga", 0.8333, 0.6667, 0.2176], ["Ga", 0.8333, 0.1667, 0.2176], ["N", 0.1667, 0.6667, 0.2311], ["N", 0.3333, 1.0, 0.2311], ["N", 0.1667, 0.1667, 0.2311], ["N", 0.3333, 0.5, 0.2311], ["N", 0.5, 0.8333, 0.2311], ["N", 0.5, 0.3333, 0.2311], ["N", 0.6667, 0.6667, 0.2311], ["N", 0.8333, 1.0, 0.2311], ["N", 0.6667, 0.1667, 0.2311], ["N", 0.8333, 0.5, 0.2311], ["N", 0.0, 0.8333, 0.2311], ["N", 1.0, 0.3333, 0.2311], ["H", 0.3333, 1.0, 0.2524], ["H", 0.1667, 0.1667, 0.2524], ["H", 0.3333, 0.5, 0.2524], ["H", 0.5, 0.8333, 0.2524], ["H", 0.6667, 0.6667, 0.2524], ["H", 0.6667, 0.1667, 0.2524], ["H", 0.8333, 0.5, 0.2524], ["H", 0.0, 0.8333, 0.2524], ["H", 1.0, 0.3333, 0.2524], ["O", 0.3964, 0.1952, 0.6275], ["Si", 0.5441, 0.5088, 0.6552], ["O", 0.0584, 0.9862, 0.9643], ["O", 0.5069, 0.9276, 0.8208], ["O", 0.6476, 0.9476, 0.9212], ["O", 0.7757, 0.0716, 0.8188], ["Hf", 0.2675, 0.0219, 0.6525], ["O", 0.6877, 0.7226, 0.9079], ["O", 0.156, 0.5016, 0.8236], ["N", 0.8943, 0.6967, 0.9611], ["Hf", 0.149, 0.2792, 0.8752], ["Si", 0.0963, 0.8457, 0.818], ["O", 0.2767, 0.3693, 0.9216], ["O", 0.6916, 0.4253, 0.7791], ["O", 0.1367, 0.6368, 0.919], ["Si", 0.2755, 0.4926, 0.6484], ["Si", 0.7221, 0.7991, 0.6537], ["O", 0.2577, 0.3895, 0.6242], ["Hf", 0.1455, 0.4604, 0.9252], ["O", 0.213, 0.3162, 0.8314], ["Si", 0.7987, 0.0861, 0.853], ["N", 0.2273, 0.0835, 0.7477], ["O", 0.5552, 0.123, 0.9108], ["O", 0.8847, 0.8969, 0.6446], ["O", 0.6267, 0.1948, 0.8082], ["O", 0.6902, 0.6451, 0.6629], ["O", 0.4097, 0.518, 0.6671], ["O", 0.7791, 0.571, 0.714], ["O", 0.0332, 0.7968, 0.7157], ["O", 0.0622, 0.4136, 0.7174], ["Si", 0.6102, 0.4191, 0.8527], ["O", 0.5685, 0.2811, 0.871], ["O", 0.5462, 0.3728, 0.6684], ["O", 0.7055, 0.0725, 0.6296], ["O", 0.233, 0.8332, 0.6608], ["O", 0.9878, 0.6808, 0.8137], ["O", 0.4581, 0.5093, 0.9644], ["Si", 0.9529, 0.3945, 0.7424], ["O", 0.6777, 0.8405, 0.9663], ["Si", 0.0354, 0.842, 0.9477], ["Si", 0.526, 0.9936, 0.9303], ["O", 0.3047, 0.0726, 0.6983], ["N", 0.7518, 0.4623, 0.8339], ["O", 0.4313, 0.9627, 0.6215], ["Hf", 0.1974, 0.9902, 0.8812], ["O", 0.0253, 0.5632, 0.8587], ["Si", 0.3661, 0.8828, 0.8395], ["O", 0.1272, 0.4334, 0.6648], ["O", 0.648, 0.035, 0.7704], ["O", 0.5334, 0.1337, 0.6614], ["Si", 0.9797, 0.0677, 0.6505], ["Si", 0.6329, 0.0514, 0.8034], ["O", 0.9579, 0.5483, 0.7427], ["Si", 0.5485, 0.1294, 0.8767], ["Si", 0.7666, 0.9762, 0.9483], ["Si", 0.929, 0.5387, 0.8317], ["O", 0.7998, 0.5445, 0.9161], ["O", 0.075, 0.9333, 0.7935], ["Si", 0.1799, 0.5686, 0.8549], ["O", 0.0895, 0.8712, 0.9157], ["Hf", 0.0948, 0.9937, 0.713], ["O", 0.0144, 0.3583, 0.7691], ["N", 0.9985, 0.1416, 0.6186], ["Si", 0.5576, 0.0145, 0.6443], ["Si", 0.669, 0.5642, 0.9059], ["O", 0.2784, 0.183, 0.8602], ["Si", 0.1723, 0.0929, 0.781], ["Si", 0.3816, 0.1366, 0.7289], ["Si", 0.8079, 0.0055, 0.6993], ["Si", 0.6535, 0.1087, 0.74], ["Si", 0.3295, 0.7636, 0.6637], ["N", 0.8822, 0.9748, 0.9251], ["O", 0.1413, 0.12, 0.9013], ["O", 0.483, 0.3869, 0.8316], ["O", 0.3712, 0.8682, 0.9243], ["O", 0.0137, 0.2656, 0.9111], ["O", 0.2861, 0.6543, 0.9607], ["O", 0.7729, 0.9452, 0.8701], ["O", 0.3311, 0.2306, 0.958], ["O", 0.5414, 0.4884, 0.6223], ["O", 0.9999, 0.5723, 0.6884], ["Hf", 0.6815, 0.4071, 0.7384], ["O", 0.4824, 0.3049, 0.7297], ["O", 0.9225, 0.0002, 0.7198], ["O", 0.904, 0.1143, 0.6745], ["O", 0.5497, 0.0306, 0.9625], ["O", 0.6848, 0.336, 0.6246], ["O", 0.7009, 0.0373, 0.7164], ["O", 0.7067, 0.8608, 0.6834], ["O", 0.8537, 0.126, 0.9634], ["O", 0.6872, 0.1252, 0.8656], ["O", 0.4923, 0.8827, 0.6665], ["O", 0.957, 0.4838, 0.9585], ["Si", 0.113, 0.5189, 0.691], ["O", 0.8971, 0.4, 0.8103], ["Si", 0.5511, 0.2723, 0.6442], ["O", 0.3091, 0.6524, 0.6365], ["Si", 0.2407, 0.7466, 0.9411], ["N", 0.2029, 0.4813, 0.8816], ["O", 0.9641, 0.2058, 0.8524], ["O", 0.4937, 0.0822, 0.7362], ["O", 0.1256, 0.3328, 0.9624], ["O", 0.0772, 0.8905, 0.8499], ["Si", 0.7576, 0.887, 0.9016], ["Hf", 0.0739, 0.1579, 0.9373], ["Hf", 0.0471, 0.3103, 0.8069], ["O", 0.5331, 0.4365, 0.9201], ["O", 0.2698, 0.6597, 0.691], ["O", 0.6261, 0.7872, 0.6271], ["O", 0.3075, 0.7305, 0.8537], ["O", 0.1739, 0.8247, 0.9616], ["N", 0.3894, 0.9985, 0.8659], ["N", 0.7737, 0.2839, 0.7383], ["Si", 0.4049, 0.3858, 0.9419], ["O", 0.3082, 0.1692, 0.8024], ["O", 0.2542, 0.8734, 0.8164], ["Si", 0.7296, 0.3611, 0.8053], ["O", 0.6938, 0.4129, 0.964], ["Si", 0.3238, 0.2607, 0.8297], ["Si", 0.9452, 0.6297, 0.7142], ["Si", 0.8379, 0.5285, 0.949], ["O", 0.113, 0.0655, 0.6684], ["O", 0.0855, 0.1728, 0.7859], ["O", 0.6459, 0.548, 0.8726], ["O", 0.1519, 0.953, 0.6187]]}, "structure_after_r2scan": {"lattice_angstrom": [[9.567, 5.524, 0.0], [-9.567, 5.524, 0.0], [0.0, 0.0, 47.732]], "sites_fractional": [["Ga", 0.0002, 0.4962, 0.5825], ["Ga", 0.1657, 0.8483, 0.588], ["Ga", 0.0025, 0.0045, 0.5906], ["Ga", 0.1432, 0.3002, 0.5941], ["Ga", 0.3324, 0.6628, 0.5885], ["Ga", 0.3387, 0.1654, 0.5876], ["Ga", 0.4911, 0.4908, 0.5868], ["Ga", 0.6607, 0.8238, 0.5892], ["Ga", 0.4966, 0.9966, 0.585], ["Ga", 0.666, 0.3265, 0.5865], ["Ga", 0.8272, 0.6641, 0.581], ["Ga", 0.8282, 0.1393, 0.597], ["N", 0.1659, 0.6722, 0.5777], ["N", 0.3331, 0.0001, 0.5721], ["N", 0.1731, 0.1633, 0.5741], ["N", 0.3291, 0.4994, 0.5746], ["N", 0.4963, 0.8269, 0.5748], ["N", 0.5018, 0.3299, 0.5731], ["N", 0.6602, 0.66, 0.5734], ["N", 0.8249, 0.9865, 0.575], ["N", 0.67, 0.1611, 0.575], ["N", 0.8337, 0.4986, 0.5742], ["N", 0.9927, 0.8316, 0.5741], ["N", 0.9928, 0.3251, 0.5775], ["Ga", 0.1689, 0.6695, 0.5336], ["Ga", 0.334, 0.0017, 0.5325], ["Ga", 0.1683, 0.1673, 0.5341], ["Ga", 0.3321, 0.4993, 0.5344], ["Ga", 0.5001, 0.8321, 0.5338], ["Ga", 0.4993, 0.3323, 0.5331], ["Ga", 0.6638, 0.6666, 0.5327], ["Ga", 0.8318, 0.9989, 0.5348], ["Ga", 0.6686, 0.1654, 0.5344], ["Ga", 0.8319, 0.4985, 0.5321], ["Ga", 0.0004, 0.8361, 0.5331], ["Ga", 0.9992, 0.3281, 0.5348], ["N", 0.0, 0.5, 0.52], ["N", 0.1667, 0.8333, 0.52], ["N", 0.0, 0.0, 0.52], ["N", 0.1667, 0.3333, 0.52], ["N", 0.3333, 0.6667, 0.52], ["N", 0.3333, 0.1667, 0.52], ["N", 0.5, 0.5, 0.52], ["N", 0.6667, 0.8333, 0.52], ["N", 0.5, 0.0, 0.52], ["N", 0.6667, 0.3333, 0.52], ["N", 0.8333, 0.6667, 0.52], ["N", 0.8333, 0.1667, 0.52], ["Ga", 0.0, 0.5, 0.479], ["Ga", 0.1667, 0.8333, 0.479], ["Ga", 0.0, 0.0, 0.479], ["Ga", 0.1667, 0.3333, 0.479], ["Ga", 0.3333, 0.6667, 0.479], ["Ga", 0.3333, 0.1667, 0.479], ["Ga", 0.5, 0.5, 0.479], ["Ga", 0.6667, 0.8333, 0.479], ["Ga", 0.5, 0.0, 0.479], ["Ga", 0.6667, 0.3333, 0.479], ["Ga", 0.8333, 0.6667, 0.479], ["Ga", 0.8333, 0.1667, 0.479], ["N", 0.1667, 0.6667, 0.4656], ["N", 0.3333, 1.0, 0.4656], ["N", 0.1667, 0.1667, 0.4656], ["N", 0.3333, 0.5, 0.4656], ["N", 0.5, 0.8333, 0.4656], ["N", 0.5, 0.3333, 0.4656], ["N", 0.6667, 0.6667, 0.4656], ["N", 0.8333, 1.0, 0.4656], ["N", 0.6667, 0.1667, 0.4656], ["N", 0.8333, 0.5, 0.4656], ["N", 0.0, 0.8333, 0.4656], ["N", 1.0, 0.3333, 0.4656], ["Ga", 0.1667, 0.6667, 0.4246], ["Ga", 0.3333, 1.0, 0.4246], ["Ga", 0.1667, 0.1667, 0.4246], ["Ga", 0.3333, 0.5, 0.4246], ["Ga", 0.5, 0.8333, 0.4246], ["Ga", 0.5, 0.3333, 0.4246], ["Ga", 0.6667, 0.6667, 0.4246], ["Ga", 0.8333, 1.0, 0.4246], ["Ga", 0.6667, 0.1667, 0.4246], ["Ga", 0.8333, 0.5, 0.4246], ["Ga", 0.0, 0.8333, 0.4246], ["Ga", 1.0, 0.3333, 0.4246], ["N", 0.0, 0.5, 0.4112], ["N", 0.1667, 0.8333, 0.4112], ["N", 0.0, 0.0, 0.4112], ["N", 0.1667, 0.3333, 0.4112], ["N", 0.3333, 0.6667, 0.4112], ["N", 0.3333, 0.1667, 0.4112], ["N", 0.5, 0.5, 0.4112], ["N", 0.6667, 0.8333, 0.4112], ["N", 0.5, 0.0, 0.4112], ["N", 0.6667, 0.3333, 0.4112], ["N", 0.8333, 0.6667, 0.4112], ["N", 0.8333, 0.1667, 0.4112], ["Ga", 0.0, 0.5, 0.3702], ["Ga", 0.1667, 0.8333, 0.3702], ["Ga", 0.0, 0.0, 0.3702], ["Ga", 0.1667, 0.3333, 0.3702], ["Ga", 0.3333, 0.6667, 0.3702], ["Ga", 0.3333, 0.1667, 0.3702], ["Ga", 0.5, 0.5, 0.3702], ["Ga", 0.6667, 0.8333, 0.3702], ["Ga", 0.5, 0.0, 0.3702], ["Ga", 0.6667, 0.3333, 0.3702], ["Ga", 0.8333, 0.6667, 0.3702], ["Ga", 0.8333, 0.1667, 0.3702], ["N", 0.1667, 0.6667, 0.3568], ["N", 0.3333, 1.0, 0.3568], ["N", 0.1667, 0.1667, 0.3568], ["N", 0.3333, 0.5, 0.3568], ["N", 0.5, 0.8333, 0.3568], ["N", 0.5, 0.3333, 0.3568], ["N", 0.6667, 0.6667, 0.3568], ["N", 0.8333, 1.0, 0.3568], ["N", 0.6667, 0.1667, 0.3568], ["N", 0.8333, 0.5, 0.3568], ["N", 0.0, 0.8333, 0.3568], ["N", 1.0, 0.3333, 0.3568], ["H", 0.3333, 1.0, 0.3354], ["H", 0.1667, 0.1667, 0.3354], ["H", 0.3333, 0.5, 0.3354], ["H", 0.5, 0.8333, 0.3354], ["H", 0.6667, 0.6667, 0.3354], ["H", 0.6667, 0.1667, 0.3354], ["H", 0.8333, 0.5, 0.3354], ["H", 0.0, 0.8333, 0.3354], ["H", 1.0, 0.3333, 0.3354], ["Ga", 0.9936, 0.4991, 0.998], ["Ga", 0.1712, 0.8341, 0.0023], ["Ga", 0.007, 0.0001, 0.0023], ["Ga", 0.1653, 0.34, 0.9991], ["Ga", 0.332, 0.6663, 0.9993], ["Ga", 0.3366, 0.1793, 0.9962], ["Ga", 0.4996, 0.5033, 0.0002], ["Ga", 0.6676, 0.8327, 0.0034], ["Ga", 0.5075, 0.0063, 0.9996], ["Ga", 0.6721, 0.3452, 0.9996], ["Ga", 0.8404, 0.6746, 0.9996], ["Ga", 0.8374, 0.166, 0.0], ["N", 0.1643, 0.6642, 0.0131], ["N", 0.3381, 0.0089, 0.0108], ["N", 0.1702, 0.1736, 0.0124], ["N", 0.3313, 0.503, 0.0138], ["N", 0.4978, 0.8348, 0.0134], ["N", 0.5006, 0.3356, 0.0129], ["N", 0.6694, 0.6657, 0.0138], ["N", 0.8393, 0.001, 0.0148], ["N", 0.6729, 0.1744, 0.0124], ["N", 0.8376, 0.5076, 0.0145], ["N", 0.0071, 0.8368, 0.0151], ["N", 0.9979, 0.3365, 0.013], ["Ga", 0.1655, 0.6649, 0.0541], ["Ga", 0.3346, 0.0027, 0.0535], ["Ga", 0.1682, 0.1686, 0.0538], ["Ga", 0.3327, 0.5004, 0.0543], ["Ga", 0.4985, 0.833, 0.0544], ["Ga", 0.4999, 0.3333, 0.0538], ["Ga", 0.6672, 0.6654, 0.0545], ["Ga", 0.8346, 0.0008, 0.0551], ["Ga", 0.6682, 0.1686, 0.0538], ["Ga", 0.8344, 0.5011, 0.0544], ["Ga", 1.0, 0.8329, 0.0553], ["Ga", 0.9998, 0.3344, 0.0539], ["N", 0.0, 0.5, 0.0678], ["N", 0.1667, 0.8333, 0.0678], ["N", 0.0, 0.0, 0.0678], ["N", 0.1667, 0.3333, 0.0678], ["N", 0.3333, 0.6667, 0.0678], ["N", 0.3333, 0.1667, 0.0678], ["N", 0.5, 0.5, 0.0678], ["N", 0.6667, 0.8333, 0.0678], ["N", 0.5, 0.0, 0.0678], ["N", 0.6667, 0.3333, 0.0678], ["N", 0.8333, 0.6667, 0.0678], ["N", 0.8333, 0.1667, 0.0678], ["Ga", 0.0, 0.5, 0.1088], ["Ga", 0.1667, 0.8333, 0.1088], ["Ga", 0.0, 0.0, 0.1088], ["Ga", 0.1667, 0.3333, 0.1088], ["Ga", 0.3333, 0.6667, 0.1088], ["Ga", 0.3333, 0.1667, 0.1088], ["Ga", 0.5, 0.5, 0.1088], ["Ga", 0.6667, 0.8333, 0.1088], ["Ga", 0.5, 0.0, 0.1088], ["Ga", 0.6667, 0.3333, 0.1088], ["Ga", 0.8333, 0.6667, 0.1088], ["Ga", 0.8333, 0.1667, 0.1088], ["N", 0.1667, 0.6667, 0.1222], ["N", 0.3333, 1.0, 0.1222], ["N", 0.1667, 0.1667, 0.1222], ["N", 0.3333, 0.5, 0.1222], ["N", 0.5, 0.8333, 0.1222], ["N", 0.5, 0.3333, 0.1222], ["N", 0.6667, 0.6667, 0.1222], ["N", 0.8333, 1.0, 0.1222], ["N", 0.6667, 0.1667, 0.1222], ["N", 0.8333, 0.5, 0.1222], ["N", 0.0, 0.8333, 0.1222], ["N", 1.0, 0.3333, 0.1222], ["Ga", 0.1667, 0.6667, 0.1632], ["Ga", 0.3333, 1.0, 0.1632], ["Ga", 0.1667, 0.1667, 0.1632], ["Ga", 0.3333, 0.5, 0.1632], ["Ga", 0.5, 0.8333, 0.1632], ["Ga", 0.5, 0.3333, 0.1632], ["Ga", 0.6667, 0.6667, 0.1632], ["Ga", 0.8333, 1.0, 0.1632], ["Ga", 0.6667, 0.1667, 0.1632], ["Ga", 0.8333, 0.5, 0.1632], ["Ga", 0.0, 0.8333, 0.1632], ["Ga", 1.0, 0.3333, 0.1632], ["N", 0.0, 0.5, 0.1766], ["N", 0.1667, 0.8333, 0.1766], ["N", 0.0, 0.0, 0.1766], ["N", 0.1667, 0.3333, 0.1766], ["N", 0.3333, 0.6667, 0.1766], ["N", 0.3333, 0.1667, 0.1766], ["N", 0.5, 0.5, 0.1766], ["N", 0.6667, 0.8333, 0.1766], ["N", 0.5, 0.0, 0.1766], ["N", 0.6667, 0.3333, 0.1766], ["N", 0.8333, 0.6667, 0.1766], ["N", 0.8333, 0.1667, 0.1766], ["Ga", 0.0, 0.5, 0.2176], ["Ga", 0.1667, 0.8333, 0.2176], ["Ga", 0.0, 0.0, 0.2176], ["Ga", 0.1667, 0.3333, 0.2176], ["Ga", 0.3333, 0.6667, 0.2176], ["Ga", 0.3333, 0.1667, 0.2176], ["Ga", 0.5, 0.5, 0.2176], ["Ga", 0.6667, 0.8333, 0.2176], ["Ga", 0.5, 0.0, 0.2176], ["Ga", 0.6667, 0.3333, 0.2176], ["Ga", 0.8333, 0.6667, 0.2176], ["Ga", 0.8333, 0.1667, 0.2176], ["N", 0.1667, 0.6667, 0.2311], ["N", 0.3333, 1.0, 0.2311], ["N", 0.1667, 0.1667, 0.2311], ["N", 0.3333, 0.5, 0.2311], ["N", 0.5, 0.8333, 0.2311], ["N", 0.5, 0.3333, 0.2311], ["N", 0.6667, 0.6667, 0.2311], ["N", 0.8333, 1.0, 0.2311], ["N", 0.6667, 0.1667, 0.2311], ["N", 0.8333, 0.5, 0.2311], ["N", 0.0, 0.8333, 0.2311], ["N", 1.0, 0.3333, 0.2311], ["H", 0.3333, 1.0, 0.2524], ["H", 0.1667, 0.1667, 0.2524], ["H", 0.3333, 0.5, 0.2524], ["H", 0.5, 0.8333, 0.2524], ["H", 0.6667, 0.6667, 0.2524], ["H", 0.6667, 0.1667, 0.2524], ["H", 0.8333, 0.5, 0.2524], ["H", 0.0, 0.8333, 0.2524], ["H", 1.0, 0.3333, 0.2524], ["O", 0.3988, 0.1881, 0.6273], ["Si", 0.5453, 0.5015, 0.655], ["O", 0.0575, 0.9843, 0.9636], ["O", 0.5107, 0.9235, 0.8197], ["O", 0.6432, 0.9378, 0.9206], ["O", 0.78, 0.0677, 0.8177], ["Hf", 0.2695, 0.0131, 0.6523], ["O", 0.6835, 0.7182, 0.9068], ["O", 0.1629, 0.4955, 0.8222], ["N", 0.8925, 0.6961, 0.9609], ["Hf", 0.1542, 0.2734, 0.8742], ["Si", 0.0997, 0.8395, 0.8178], ["O", 0.2787, 0.3603, 0.9204], ["O", 0.6995, 0.4257, 0.7788], ["O", 0.1392, 0.6305, 0.9188], ["Si", 0.2765, 0.4838, 0.6477], ["Si", 0.7226, 0.7911, 0.6531], ["O", 0.2608, 0.3812, 0.6235], ["Hf", 0.152, 0.4562, 0.9234], ["O", 0.2173, 0.3085, 0.8306], ["Si", 0.8017, 0.0832, 0.852], ["N", 0.2306, 0.0741, 0.7473], ["O", 0.5603, 0.1184, 0.9102], ["O", 0.8845, 0.8886, 0.6435], ["O", 0.6313, 0.1902, 0.8059], ["O", 0.692, 0.6376, 0.6623], ["O", 0.4102, 0.5102, 0.6666], ["O", 0.7821, 0.565, 0.7131], ["O", 0.0391, 0.7886, 0.7142], ["O", 0.058, 0.3991, 0.7156], ["Si", 0.6153, 0.4146, 0.8524], ["O", 0.5716, 0.2778, 0.8712], ["O", 0.5469, 0.3655, 0.6681], ["O", 0.7035, 0.0628, 0.6288], ["O", 0.2321, 0.8227, 0.66], ["O", 0.9905, 0.6748, 0.8134], ["O", 0.4554, 0.5027, 0.9638], ["Si", 0.9533, 0.3842, 0.7415], ["O", 0.6805, 0.8371, 0.966], ["Si", 0.0347, 0.8389, 0.9474], ["Si", 0.5248, 0.9875, 0.9297], ["O", 0.3076, 0.0663, 0.6977], ["N", 0.757, 0.4542, 0.8338], ["O", 0.4308, 0.9576, 0.6214], ["Hf", 0.2016, 0.9846, 0.8809], ["O", 0.0331, 0.5569, 0.8577], ["Si", 0.3708, 0.8784, 0.8387], ["O", 0.1256, 0.4236, 0.6632], ["O", 0.6503, 0.0251, 0.7693], ["O", 0.5367, 0.1268, 0.6613], ["Si", 0.981, 0.0588, 0.6501], ["Si", 0.6367, 0.0461, 0.8023], ["O", 0.9614, 0.5395, 0.7412], ["Si", 0.5529, 0.1261, 0.8761], ["Si", 0.7666, 0.9721, 0.9476], ["Si", 0.934, 0.5323, 0.8312], ["O", 0.8006, 0.5441, 0.9159], ["O", 0.0771, 0.927, 0.7934], ["Si", 0.1877, 0.5635, 0.8535], ["O", 0.0893, 0.8658, 0.9154], ["Hf", 0.0979, 0.9852, 0.7128], ["O", 0.0169, 0.35, 0.7681], ["N", 0.9991, 0.1351, 0.6184], ["Si", 0.5574, 0.006, 0.6442], ["Si", 0.6697, 0.5621, 0.9051], ["O", 0.2832, 0.176, 0.8597], ["Si", 0.1761, 0.0855, 0.7807], ["Si", 0.3847, 0.1272, 0.7286], ["Si", 0.8095, 0.9959, 0.6989], ["Si", 0.6549, 0.1002, 0.7393], ["Si", 0.3283, 0.7531, 0.6633], ["N", 0.8797, 0.9719, 0.9238], ["O", 0.1409, 0.1127, 0.9003], ["O", 0.4885, 0.3799, 0.8309], ["O", 0.3676, 0.8669, 0.9234], ["O", 0.0181, 0.2632, 0.9096], ["O", 0.2929, 0.6583, 0.9607], ["O", 0.7698, 0.9405, 0.8691], ["O", 0.3364, 0.2254, 0.9574], ["O", 0.5437, 0.4824, 0.6219], ["O", 0.9981, 0.5613, 0.6867], ["Hf", 0.6859, 0.4034, 0.7383], ["O", 0.4874, 0.2951, 0.7294], ["O", 0.9232, 0.9864, 0.7188], ["O", 0.9045, 0.1046, 0.6739], ["O", 0.5492, 0.0222, 0.9621], ["O", 0.6862, 0.3295, 0.6245], ["O", 0.7048, 0.0312, 0.7156], ["O", 0.7063, 0.8526, 0.6827], ["O", 0.8532, 0.1226, 0.9626], ["O", 0.6929, 0.1269, 0.8641], ["O", 0.491, 0.8726, 0.6658], ["O", 0.9536, 0.4834, 0.9589], ["Si", 0.1097, 0.5063, 0.6897], ["O", 0.9026, 0.395, 0.8094], ["Si", 0.5531, 0.2649, 0.6443], ["O", 0.3098, 0.6437, 0.6356], ["Si", 0.2405, 0.7431, 0.9409], ["N", 0.2112, 0.4763, 0.8803], ["O", 0.9677, 0.2005, 0.8513], ["O", 0.4939, 0.0688, 0.735], ["O", 0.1285, 0.3297, 0.9612], ["O", 0.0821, 0.885, 0.8497], ["Si", 0.7527, 0.8827, 0.9009], ["Hf", 0.0731, 0.1522, 0.9361], ["Hf", 0.0513, 0.3032, 0.8061], ["O", 0.5338, 0.4337, 0.9191], ["O", 0.2677, 0.6465, 0.69], ["O", 0.6261, 0.7793, 0.6267], ["O", 0.3145, 0.7254, 0.8524], ["O", 0.172, 0.82, 0.9613], ["N", 0.3948, 0.9946, 0.865], ["N", 0.7731, 0.2763, 0.7377], ["Si", 0.4066, 0.3797, 0.9413], ["O", 0.3127, 0.1621, 0.8019], ["O", 0.2573, 0.867, 0.8157], ["Si", 0.7351, 0.3568, 0.8046], ["O", 0.6903, 0.4122, 0.9638], ["Si", 0.3291, 0.2539, 0.8292], ["Si", 0.9477, 0.6213, 0.713], ["Si", 0.8354, 0.5274, 0.949], ["O", 0.1132, 0.0551, 0.6678], ["O", 0.0903, 0.167, 0.7848], ["O", 0.6504, 0.5452, 0.8717], ["O", 0.1535, 0.9475, 0.6184]]}, "definitions": "The barrier for holes is the channel's valence edge less the insulator's, and that for electrons is the insulator's conduction edge less the channel's. By our own rule, the glass's valence edge passes over one filled level for every 20 anions, which in oxides usually puts it 0.2 to 0.7 eV under the highest, and with nitrogen can put it further. Its conduction edge passes over up to as many empty levels that are spread over fewer than ten atoms.", "run_times": ["r²SCAN and HSE06 on the channel's crystal (4 atoms): 11 s on 16 vCPUs (Intel Xeon).", "melt, quench and vibrations of the glass with PET-MAD, 6 runs (116 atoms): 3,209 to 3,481 s each on 4 vCPUs (AMD EPYC).", "r²SCAN relaxation of the glass in the DFT code, 6 runs (116 atoms): 228 to 942 s each on 16 vCPUs (AMD EPYC, Intel Xeon).", "levels of the glass in the DFT code, once with HSE06 and twice with dielectric-dependent PBE0, 6 runs (116 atoms): 462 to 1,252 s each on 16 vCPUs (AMD EPYC, Intel Xeon).", "melt and quench of the insulator on the channel with PET-MAD, 10 runs (293 atoms): 1,314 to 7,135 s each on 16 vCPUs (AMD EPYC, Intel Xeon).", "r²SCAN relaxation of the stack in the DFT code, 10 runs (383 atoms): 347 to 635 s each on 16 vCPUs (AMD EPYC, Intel Xeon)."]}